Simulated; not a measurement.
{"formula": "Mg2Co12P7", "space_group": "P-6", "property": "magnetic ordering temperature, exchange couplings and magnons", "method": {"name": "r²SCAN linear response, with a classical Monte Carlo", "program": "The DFT code and UppASD 6.0.2"}, "notes": ["The spins are turned slightly, with all the electrons free to relax, and the energy is mapped on E = −Σ J e·e over pairs of unit vectors, so a positive J favours parallel spins.", "The Curie–Weiss temperature is much rougher than an ordering temperature, and can have the wrong sign where couplings compete.", "A coupling's neighbours are the number of such pairs that an atom of its first site has, on average.", "An element's sites are numbered as they come in the structure.", "The remaining notes are on the crystal's structure and ground state.", "r²SCAN can give a metal moments that are too large, or that the real one lacks, and can choose the wrong order."], "caution": "Some of these results are doubtful; see the notes after them.", "values": {"curie_temperature_K": 135, "mean_field_temperature_K": 191, "curie_weiss_temperature_K": 191, "model_keeps_the_order": true, "magnon_bandwidth_meV": 116, "spin_wave_stiffness_meV_Å2": 430, "exchange_stiffness_pJ_per_m": 3.0, "mean_spins_with_what_they_induce_μB": {"Co4": 1.36}, "chief_couplings": [{"pair": "Co4–Co4", "distance_Å": 3.12, "neighbours": 2, "J_meV": 11.9}, {"pair": "Co4–Co4", "distance_Å": 3.47, "neighbours": 2, "J_meV": 0.34}, {"pair": "Co4–Co4", "distance_Å": 4.67, "neighbours": 4, "J_meV": -1.8}, {"pair": "Co4–Co4", "distance_Å": 5.75, "neighbours": 2, "J_meV": 5.7}, {"pair": "Co4–Co4", "distance_Å": 6.72, "neighbours": 4, "J_meV": 1.4}, {"pair": "Co4–Co4", "distance_Å": 6.93, "neighbours": 2, "J_meV": 3.3}, {"pair": "Co4–Co4", "distance_Å": 7.6, "neighbours": 4, "J_meV": -1.4}, {"pair": "Co4–Co4", "distance_Å": 8.02, "neighbours": 2, "J_meV": 2.5}]}, "structure": {"cell": {"a": 8.862, "c": 3.467}, "sites": [["Mg", "1a", 0, 0, 0], ["Mg", "1d", "1/3", "2/3", 0.5], ["Co", "3j", 0.104, 0.396, 0], ["Co", "3j", 0.3924, 0.215, 0], ["Co", "3k", 0.0503, 0.7734, 0.5], ["Co", "3k", 0.5339, 0.0992, 0.5], ["P", "1e", "2/3", "1/3", 0], ["P", "3j", 0.079, 0.6271, 0], ["P", "3k", 0.2589, 0.0423, 0.5]], "relaxed_in": "r²SCAN", "starting_structure": "a measured one from the Crystallography Open Database"}, "ground_state": {"method": "r²SCAN", "program": "dft", "energy_above_hull_meV_per_atom": 0, "magnetic_order": "ferromagnetic"}, "notes_on_the_results": {"notes": ["In this calculation it is a metal. The moments on Co1 (0.20 μB) and Co2 (0.19 μB) count as induced, and not as spins. Induced moments are by Hirshfeld's partitioning.", "All of one atom's couplings add up to: Co4 +49.3 meV. The model fades them out between 12 and 24 Å, and each sum is of the faded ones, though the chief couplings are given whole. Couplings that aren't listed change these sums markedly.", "In the model this order is stable against every small turn, so no spiral, canting or other order lies lower.", "Couplings that oppose this order cancel 34% of those that favour it. The Monte Carlo's figure is sensitive to errors in that share.", "The magnons are from linear spin-wave theory without anisotropy. Their stiffness is the geometric mean of three principal values that run from 380 to 460 meV Å². The higher magnons would be broadened by the electrons' spin flips.", "The response is on a k-mesh of 504 points, with a smearing of 0.1 eV.", "A metal's distant couplings converge slowly. In our test on 142 metals of up to 16 atoms, by the force theorem, a k-mesh 1.5 times as fine, with the couplings faded out by 36 Å, changed the mean-field temperature by a median 1%. It changed those stiffnesses and magnon speeds that we would give as values by a median 3%, and one in ten by over 14%, and it reversed the order's stability against small turns in 9 of the metals."]}, "run_times": {"this_property": ["r²SCAN single point (21 atoms, 72 k-points, spin-polarised, light settings): 31 s on 4 vCPUs (AMD EPYC).", "r²SCAN single point with exchange couplings (21 atoms, 504 k-points, spin-polarised): 34 min on 16 vCPUs (Intel Xeon).", "UppASD, classical Heisenberg Monte Carlo temperature scan with the model's ground state and spin waves (3 spins and 1,104 couplings per cell, supercells of some thousands of spins): 4.6 min on 2 vCPUs (AMD EPYC).", "Together these used 9.2 vCPU-hours."]}}